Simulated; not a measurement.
{"formula": "CaS", "space_group": "Fm-3m", "property": "relaxed structure and ground state", "method": {"name": "OFR2", "program": "VASP 6.6.1", "in_general": "The crystal is relaxed with density functional theory in VASP, a plane-wave PAW code, using OFR2, a meta-GGA functional that takes the density's Laplacian in place of the orbitals' kinetic energy, with spin. DFT starts from a learned potential's guess (PET-MAD or PET-OMat) where that lies near the starting structure, and from the starting structure too where the guess goes far. A few collinear magnetic orders are tried wherever a moment survives, and the relaxation keeps the starting symmetry unless such an order lowers it. All this is at 0 K, for perfectly ordered crystals, without zero-point energy, spin–orbit coupling, a Hubbard U or long-range dispersion forces. VASP gives the energies, forces and stresses, and our own optimiser moves the atoms and the cell, with the stress corrected for the finite cutoff. In our tests 14 of 17 magnets with up to four atoms gave a result, for 4 to 38 core-hours each, and most larger ones hadn't after three hours on 16 CPUs. Its stress missed its energy's slope by enough to move the volumes of elemental H, Mn and Fe by 4 to 5%, and its forces on Zr were noisy by up to 0.08 eV/Å. Two elements that it doesn't take here converged in it to energies that seem too low by over 0.1 eV per atom, and a compound could do the same.", "caveats": ["In our tests this functional took one or more elements, which it isn't run on, to energies that seem too low by over 0.1 eV per atom. A compound could do the same."]}, "structure": {"cell": {"a": 5.638}, "sites": [["Ca", "4a", 0, 0, 0], ["S", "4b", 0.5, 0.5, 0.5]], "relaxed_in": "OFR2", "starting_structure": "a measured one from the Crystallography Open Database", "before_relaxation": {"space_group": "Fm-3m", "cell": {"a": 5.69}, "sites": [["Ca", "4a", 0, 0, 0], ["S", "4b", 0.5, 0.5, 0.5]]}}, "values": {"volume_Å3_per_atom": 22.41, "density_g_per_cm3": 2.67, "formation_energy_eV_per_atom": -2.286, "band_gap_eV": 2.48, "least_direct_gap_eV": 3.31, "magnetic_order": "none"}, "measured": ["Measured at an unlisted temperature: a = 5.690 Å (Wyckoff, Crystal Structures, volume 1, 1963; COD 9008606). The relaxed volume is 2.7% smaller."], "notes_on_the_results": {"notes": ["Relaxed CaS: space group Fm-3m, 2 atoms in the primitive cell, 22.41 Å³ per atom, 2.67 g/cm³", "Neighbours: Ca has 6 S at 2.82 Å [CaS₆ octahedron]. S has 6 Ca at 2.82 Å. The shortest Ca–Ca distance is 3.99 Å.", "Formation energy: −2.286 eV per atom, from fcc Ca (space group Fm-3m) and orthorhombic S₈ (space group Fddd).", "Magnetism: no moments survive from a start with parallel spins.", "Band gap (OFR2): 2.48 eV, indirect, from Γ to X. The least direct gap is 3.31 eV, at X."]}, "run_times": {"this_calculation": ["VASP, OFR2 single point, 2 runs (2 atoms): 18 s (5×5×5 k-mesh, spin-polarised, light settings) and 21 s (432 k-points) on 4 vCPUs.", "The learned potential PET-OMat, finite-difference Hessian to precondition DFT's relaxation (2 atoms): 13 s on 4 vCPUs (AMD EPYC).", "VASP, OFR2 relaxation (2 atoms, 5×5×5 k-mesh, 3 steps): 35 s on 4 vCPUs (AMD EPYC).", "VASP, OFR2 single point with band energies (2 atoms, 6×6×6 k-mesh, bands at 86 k-points): 53 s on 4 vCPUs (AMD EPYC).", "Together these used 9.3 vCPU-minutes."]}}